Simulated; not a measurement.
{"formula": "Nb2PdAl", "space_group": "P4/mmm", "property": "orbital make-up of the electronic states", "method": {"name": "r²SCAN, with Löwdin's projections of the states", "program": "our DFT code", "known_error": "In our tests on 61 crystals, our DFT code and VASP agreed within 0.05 eV on a centre and 1 point on a share nine times in ten, but another choice of orbitals often changes a share by 10 to 60% of itself, and typically moves a centre by 0.1 eV, or by 0.3 for an early metal's d and 0.7 for a metal's p."}, "notes": ["Our DFT code projects the states on free atoms' orbitals, made orthogonal by Löwdin's method, and our own script averages over energy, so counts and shares are approximate.", "A shell's centre is the mean energy of the middle 80% of its filled states, over all its element's atoms, and its marks are the means around their 10% and 90% points. Its count includes its share of the bonds, so a formally empty shell has one too.", "Energies are from the Fermi level, and states are counted down to −12 eV, or −17 for Nb 4d and Al 3p. A shell may have gaps between its marks, so its centre is a mean and needn't be a level. Weight in a distant band can pull a mark far out, and the centre too.", "Densities of states are of both spins, and are converged to about 5%, except beside narrow peaks and in dips. Those at the Fermi level are averaged over about 0.1 eV, so beside a steep edge they take in its tail.", "The rest of the states lies in shells that aren't named, such as most elements' outer s, or in no orbital, as between the atoms. Most metals' empty p shells aren't projected on, so their neighbours' counts and shares take in part of that weight."], "values": {"filled_shells": {"Nb 4d": {"electrons_per_atom": 4.3, "centre_eV": -2.16, "lower_mark_eV": -4.7, "upper_mark_eV": -0.4}, "Pd 4d": {"electrons_per_atom": 9.2, "centre_eV": -3.77, "lower_mark_eV": -4.8, "upper_mark_eV": -1.9}, "Al 3p": {"electrons_per_atom": 2.3, "centre_eV": -2.92, "lower_mark_eV": -5.3, "upper_mark_eV": -0.7}}, "states_at_the_fermi_level_per_eV_per_atom": 0.61, "mean_states_per_eV_per_atom_in_ranges_from_the_fermi_level": {"−1.5 to 0 eV": 0.8, "−0.3 to 0 eV": 0.63, "0 to 0.3 eV": 0.69, "0 to 1.5 eV": 0.5}, "shares_at_the_fermi_level_percent": {"Nb 4d": 74, "Pd 4d": 11, "Al 3p": 6, "the rest": 9}, "states_at_the_fermi_level_per_eV_per_atom_of_its_element": {"Nb 4d": 0.9, "Pd 4d": 0.28, "Al 3p": 0.14}}, "structure": {"cell": {"a": 3.807, "c": 4.5}, "sites": [["Nb", "2e", 0, 0.5, 0.5], ["Pd", "1a", 0, 0, 0], ["Al", "1c", 0.5, 0.5, 0]], "relaxed_in": "r²SCAN", "starting_structure": "a calculated one from the Alexandria database"}, "ground_state": {"method": "r²SCAN", "program": "our DFT code", "energy_above_hull_meV_per_atom": 87, "magnetic_order": "none"}, "notes_on_the_results": {"notes": ["Within 1.5 eV of the Fermi level the density of states, per eV and atom and averaged over about 0.1 eV, is highest (0.97) at the lower end of that range. Within 1.5 eV of the Fermi level it is lowest (0.30) at +0.90 eV."]}, "run_times": {"this_property": ["Our DFT code, r²SCAN single point with density of states (4 atoms, 648 k-points, 4,335-point k-mesh for the density of states): 27 s on 4 vCPUs (Intel Xeon)."]}}